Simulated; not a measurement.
{"formula": "CaZn3Sb3", "space_group": "P6_3/m", "property": "plasma frequency and Fermi velocity", "method": {"name": "r²SCAN+rVV10", "program": "The DFT code and BoltzTraP2 26.3.1", "known_error": "In our tests on 28 metals, its plasma frequencies missed the measured ones by 13% in the median and were mostly too high, most of all in the magnets Fe and FeSn, at 1.7 and 2.6 times the measured."}, "notes": ["BoltzTraP2 interpolated the bands from 464 irreducible k-points. The sums over the Fermi surface are at 300 K, without spin–orbit coupling. The plasma frequency is Drude's, unscreened. All electrons are taken to have one mean free path λ, which isn't calculated. Correlations that make electrons heavier are left out."], "values": {"plasma_frequency_eV": 2.45, "rms_fermi_velocity_1e5_m_per_s": 3.96, "resistivity_times_mean_free_path_1e-16_ohm_m2": 34.5, "lowest_plasma_frequency_eV": 2.03, "highest_plasma_frequency_eV": 3.13, "resistivity_times_mean_free_path_along_best_axis_1e-16_ohm_m2": 21.0, "resistivity_times_mean_free_path_along_worst_axis_1e-16_ohm_m2": 51.0}, "structure": {"cell": {"a": 10.453, "c": 4.284}, "sites": [["Ca", "2c", "1/3", "2/3", 0.25], ["Zn", "6h", 0.4213, 0.0618, 0.25], ["Sb", "6h", 0.4011, 0.3012, 0.25]], "relaxed_in": "r²SCAN+rVV10", "starting_structure": "a calculated one from the Alexandria database"}, "ground_state": {"method": "r²SCAN+rVV10", "program": "dft", "energy_above_hull_meV_per_atom": 142, "magnetic_order": "none"}, "notes_on_the_results": {"notes": ["The plasma frequency is 2.03 eV in the ab plane and 3.13 along c, with a root mean square of 2.45. On their own k-mesh, these sums have 0.42 states per eV and atom at the Fermi level.", "The resistivity times λ is 51.0 × 10⁻¹⁶ Ω m² in the ab plane and 21.0 along c, with a harmonic mean of 34.5."]}, "run_times": {"this_property": ["r²SCAN+rVV10 single point with band energies, 7 runs (14 atoms, 144 k-points): from 14 s (bands at 30 k-points) to 36 s (bands at 320 k-points) on 16 vCPUs, summing to 2.9 min.", "BoltzTraP2, band interpolation and Boltzmann transport, 4 runs (14 atoms, 6 bands): from 2 s (30 irreducible k-points) to 4 s (464 irreducible k-points) on 4 vCPUs (Intel Xeon), summing to 12 s.", "Together these used 46 vCPU-minutes."]}}